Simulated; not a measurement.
{"formula": "Cu2PtF6", "space_group": "C2/c", "property": "electric field gradients and quadrupole couplings", "method": {"name": "r²SCAN+U+rVV10 (U = 3 eV on Cu)", "program": "dft", "known_error": "In our tests on 74 crystals, none a known magnet or with a U, 83 quadrupole couplings lay typically 10% from the measured ones, but small ones can be far off, and in four salts with nearly degenerate d orbitals Fe's Mössbauer splittings were mostly 1.6 to 3 times too large."}, "notes": ["The gradients are for atoms at rest. Vzz is the tensor's principal value of largest size. A coupling is the size of eQVzz/h, for the isotope's tabulated quadrupole moment Q (Stone, IAEA, INDC(NDS)-0833, 2021). A site's number counts its element's sites in the structure's order.", "Spin–orbit coupling is left out, which can move the gradients at and beside Pt. In our tests it moved some heavy elements' by next to nothing, and Bi's in Bi₂Se₃ by over half.", "The gradients are those of the magnetic state, whose order, uneven filling of the orbitals or slight distortion can give a site a gradient or an asymmetry that the structure's symmetry forbids. Where it makes a site's atoms differ, the largest is given. An NQR line leaves out the hyperfine field of that order, which would split it.", "The remaining notes are on the crystal's structure and ground state.", "r²SCAN+U+rVV10 can choose the wrong magnetic order, or give one to a crystal that really has none."], "caution": "Some of these results are doubtful; see the notes after them.", "values": {"sites": {"Cu": {"Vzz_1e21_V_per_m2": -15.5, "asymmetry": 0.12, "Vzz_axis": "at 87° to its shortest bond (to F)", "isotope": "63Cu", "quadrupole_coupling_size_MHz": 82.2, "highest_NQR_line_MHz": 41.2}, "Pt": {"Vzz_1e21_V_per_m2": null}, "F1": {"Vzz_1e21_V_per_m2": 18.3, "asymmetry": 0.46}, "F2": {"Vzz_1e21_V_per_m2": 15.9, "asymmetry": 0.55}, "F3": {"Vzz_1e21_V_per_m2": 14.5, "asymmetry": 0.3}}}, "structure": {"cell": {"a": 10.142, "b": 8.119, "c": 5.495, "beta": 102.52}, "sites": [["Cu", "8f", 0.1311, 0.1497, 0.1199], ["Pt", "4e", 0, 0.5192, 0.25], ["F", "8f", 0.138, 0.3467, 0.3218], ["F", "8f", 0.137, 0.3023, 0.8345], ["F", "8f", 0.1176, 0.0368, 0.4166]], "relaxed_in": "r²SCAN+U+rVV10 (U = 3 eV on Cu)", "starting_structure": "a calculated one from the Alexandria database"}, "ground_state": {"method": "r²SCAN+U+rVV10", "program": "dft", "energy_above_hull_meV_per_atom": 114, "magnetic_order": "ferromagnetic", "kind_of_order_is_decided_in_this_method": false}, "notes_on_the_results": {"notes": ["In 10²¹ V/m², Vzz comes out as −27.6 (asymmetry 0.08) at Pt. That isn't given as a value, since it's what is left of large parts that cancel, on which our codes have disagreed.", "Among the atoms of Cu, Vzz lies along 2 different directions.", "By Löwdin's projections, Cu's d orbitals hold 9.26 electrons, and dxy + dx²−y² − (dxz + dyz)/2 − dz² is −0.65, with z along the axis of Vzz. These counts move charge from anions to cations, so they compare only between sites with like neighbours, and to about 0.03 electron. A positive imbalance makes Vzz more positive, but uneven p orbitals, which aren't counted, often outweigh it.", "At F1, F2 and F3, a coarser mesh of k-points may change the gradient by up to a quarter, or by 0.04 × 10²¹ V/m² where it is small.", "The remaining notes are on the crystal's structure and ground state.", "The crystal's relaxation moved far from the starting structure.", "The magnetic order is undecided, since the lowest states are too close to rank with confidence.", "The electrons with a U may settle in several states, and this is the lowest that a search found in this cell.", "The crystal comes out as a metal with its U, which suits insulators: a U favours moments, and an order of charges or orbitals that would open a gap can be missed."]}, "run_times": {"this_property": ["r²SCAN+U+rVV10 single point with electric field gradients, 2 runs (18 atoms, spin-polarised): 74 s (448 k-points) and 2.5 min (900 k-points) on 16 vCPUs (AMD EPYC).", "r²SCAN+U+rVV10 single point (18 atoms, 432 k-points, spin-polarised): 2.3 min on 16 vCPUs (Intel Xeon).", "Together these used 97 vCPU-minutes."]}}